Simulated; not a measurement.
{"formula": "Hf6FeGa2", "space_group": "P-62m", "property": "magnetocrystalline anisotropy and orbital moments", "method": {"name": "r²SCAN with spin–orbit coupling, in the projected form, by second variation, summed by tetrahedra", "program": "dft", "known_error": "On 20 ferromagnetic metals in our tests, given their measured structures and orders, it had the measured easy direction for 16 and the anisotropy constant within a factor of two for 10, but another order can reverse its sign. r²SCAN has no unique form for spins that can tilt. On 60 random magnets with small cells, in the DFT code but with smearing, older PAW data and coarser k-meshes, the spin–orbit part in its multicollinear form, which we trust less, differed from the projected form's by a median of 21%, and had the other sign for 6. In the projected form, second variation came within 10% of self-consistent runs for 56 of the 58 of those that had both."}, "notes": ["With so heavy an element, second variation can be a third off a self-consistent result.", "The anisotropy is for 0 K, and includes the dipolar energy. We haven't tested the orbital moments against measurements.", "An element's sites are numbered as they come in the structure.", "The remaining notes are on the crystal's structure and ground state.", "r²SCAN puts the magnetic metals Cr, Fe and Co too low in energy beside many of their compounds, so one that has been made can seem unstable, most of all where that element is among its competing phases.", "r²SCAN can give a metal moments that are too large, or that the real one lacks, and can choose the wrong order."], "caution": "The crystal's structure or ground state is in some doubt; see the notes after the results.", "structure": {"cell": {"a": 7.727, "c": 3.337}, "sites": [["Hf", "3f", 0.3971, 0, 0], ["Hf", "3g", 0.7489, 0, 0.5], ["Fe", "1a", 0, 0, 0], ["Ga", "2d", "1/3", "2/3", 0.5]], "relaxed_in": "r²SCAN", "starting_structure": "a calculated one from the Materials Project"}, "values": {"anisotropy_constant_MJ_per_m3": 0.17, "anisotropy_energy_meV_per_magnetic_atom": 0.18, "easy_axis": "c", "hard_axis": "b", "direction_is_clear_of_the_k_point_error": true, "orbital_moments_μB": {"spins along c": {"Hf1": -0.004, "Hf2": -0.009, "Fe": 0.04}, "spins along [210]": {"Hf1": -0.018, "Hf2": -0.01, "Fe": 0.022}}}, "ground_state": {"method": "r²SCAN", "program": "dft", "energy_above_hull_meV_per_atom": 33, "magnetic_order": "antiferromagnetic"}, "notes_on_the_results": {"notes": ["In the calculated order, spins are parallel out to 6.67 Å, and opposed in 2/3 of the Fe–Fe pairs at 7.73 Å and in 2/3 at 8.42 Å. The real crystal's pattern can be another.", "Spin–orbit coupling is added to the collinear state by second variation. In r²SCAN the spin moments within atomic spheres are Hf1 ±0.03 and 0.00; Hf2 ±0.07; Fe ±1.35 μB.", "The easiest direction is c. Spins along [210] cost 0.180 meV per magnetic atom more, and along b, the hardest, 0.774. The barrier between the first two is K = 0.167 MJ/m³, to within about 0.063 from the k-points and how they are summed. The order has less symmetry than the crystal, and this is for the domain whose spins are reversed by the shortest step along [110] and kept by that along b.", "In meV per magnetic atom, the energy along [210] less that along c is made of +0.309 from spin–orbit coupling in second variation with smearing, −0.136 from removing the smearing and +0.006 from the dipolar fields between the atoms (without a sample's shape). Half the change in each element's spin–orbit energy is Hf +0.066, Fe +0.148, Ga +0.033. That splits what two elements cause together equally between them, and would add up to the first part if second order were exact.", "Orbital moments are means over a site's atoms, projected on orthogonalised (Löwdin) atomic orbitals, in second variation, and positive where parallel to the atom's spin.", "The dipolar part is summed over the spin density of the run without spin–orbit coupling. It leaves out each atom's field on itself, taking an atom to be all the points that lie nearest to it.", "In its projected form, r²SCAN sees the spin density only along the direction that is being tested, so a tilt of the spins away from that direction has no exchange field.", "The finest k-mesh has 4,455 points. The directions' energies are summed on it by tetrahedra, which have no smearing but converge more slowly with the k-mesh. The density, the spin and orbital moments and the elements' shares have a Gaussian smearing of 0.1 eV. The PAW data and the cutoff, of 561 eV, are the defaults of the DFT code.", "The remaining notes are on the crystal's structure and ground state.", "In its magnetic order, a distortion shifts atoms by up to 0.02 Å, which is averaged out in the structure that is given."]}, "run_times": {"this_property": ["r²SCAN single point (18 atoms, 165 k-points, spin-polarised): 85 s on 16 vCPUs (Intel Xeon).", "NumPy and SciPy, dipolar sum over the spin density: 9 s on 16 vCPUs (Intel Xeon).", "r²SCAN single point with force-theorem magnetic anisotropy, continued from the converged state, 2 runs (18 atoms, 165 k-points, spin-polarised): 18 min (1,320-point k-mesh for the non-self-consistent bands) and 44 min (4,455-point k-mesh for the non-self-consistent bands) on 16 vCPUs (Intel Xeon).", "Together these used 17 vCPU-hours."]}}